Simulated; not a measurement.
{"formula": "Cd2NiPaO6", "space_group": "C2/m", "property": "magnetic ground state among collinear orders", "method": {"name": "r²SCAN+U (U = 2.4 eV on Ni)", "program": "dft", "known_error": "On oxides and halides with a U in our tests, it told rightly whether a magnet has a net moment or is an antiferromagnet in 158 of 184, missed measured ordered moments by 0.3 μB on average, and gave an order to 10 of 11 that really have none."}, "notes": ["The moments are spins alone, and a site's is that within a sphere whose radius is about 0.4 of its atom's shortest bond.", "A label such as O1 counts that element's sites, in the structure's order.", "The values with spin–orbit coupling rest on a further run, with no atom moved and the spins started along c. All the others leave it out.", "Few compounds of Pa have been made, so a missing competing phase is likelier than usual.", "In our tests on oxides, the gap in r²SCAN with a U missed measured ones by 0.5 eV on average, and was about as often too wide as too narrow."], "caution": "Some of these results are doubtful; see the notes after them.", "structure": {"cell": {"a": 9.585, "b": 5.651, "c": 5.438, "beta": 121.33}, "sites": [["Cd", "4i", 0.253, 0, 0.788], ["Ni", "2a", 0, 0, 0], ["Pa", "2d", 0, 0.5, 0.5], ["O", "4i", 0.2551, 0, 0.3916], ["O", "8j", 0.0704, 0.2329, 0.8416]], "relaxed_in": "r²SCAN+U (U = 2.4 eV on Ni)", "starting_structure": "a calculated one from the Alexandria database"}, "values": {"magnetic_order": "ferromagnetic", "kind_of_order_is_decided_in_this_method": false, "net_moment_μB_per_formula_unit": 1.0, "magnetisation_T": 0.093, "site_moments_μB": {"Ni": 1.01, "O1": 0.05, "O2": -0.04}, "with_spin_orbit": {"sizes_of_spin_moments_μB": {"Ni": 1.02}, "net_spin_moment_μB_per_formula_unit": 1.01}, "without_it_on_the_same_k_points": {"sizes_of_spin_moments_μB": {"Ni": 1.01}, "net_spin_moment_μB_per_formula_unit": 1.0}, "list_of_orders": [{"order": "parallel spins", "energy_meV_per_magnetic_atom": 0}, {"order": "spins opposed in all of the Ni–Ni pairs at 5.44 Å and none at 5.56 Å", "energy_meV_per_magnetic_atom": 0.4}, {"order": "spins opposed in all of the Ni–Ni pairs at 5.44 Å and half at 5.56 Å", "energy_meV_per_magnetic_atom": 0.5}, {"order": "spins opposed in none of the Ni–Ni pairs at 5.44 Å and half at 5.56 Å", "energy_meV_per_magnetic_atom": 1.0}]}, "ground_state": {"method": "r²SCAN+U", "program": "dft", "energy_above_hull_meV_per_atom": 114}, "notes_on_the_results": {"notes": ["By their coarse meshes of k-points, the list's energies can be several meV off.", "The magnetic order is undecided, since the lowest states are too close to rank with confidence. One of them has opposed spins and no net moment, and the values are for another.", "This is the lowest state found from seven collinear starts. The list's distances and energies, per Ni, are from rougher runs with fewer k-points, on the structure relaxed from parallel spins. With the full k-points, and relaxed only where that promised a gain, the best other state lies 0.5 meV per Ni higher. The gap depends on the order: in r²SCAN+U and on the same k-points, another state, with opposed spins and no net moment, has a gap that is 0.38 eV wider. In the rougher runs, an opposed order at +1.8 meV per Ni has a gap in r²SCAN+U that is 0.44 eV wider than parallel spins'. The list leaves out further states, from +1.3 up.", "The electrons with a U may settle in several states, and this is the lowest that a search found in this cell."]}}